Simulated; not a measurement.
{"formula": "KCuZrS3", "space_group": "Cmcm", "property": "point defect", "of": {"defect": "Cu vacancy"}, "method": {"name": "HSE06 supercell at one k-point, with the atoms held where r²SCAN left them after a search in PBEsol, and corrected for its size", "program": "VASP 6.6.1, with our DFT code for the band gap and the permittivities, and pydefect 0.10.1 for the correction"}, "notes": ["Charges from +1 to −1 were calculated, in a supercell of 60 atoms whose images lie 9.8 Å apart. There, at one mean-value k-point, away from Γ, VASP relaxed eight defect structures with PBEsol, and then, with r²SCAN, the best at each charge that the defect held. A relaxation stops, often at its first step in the second functional, once it is predicted to gain under 4 meV more in the first or 8 meV in the second, and that gain is counted. One that runs out of steps may have up to 50 meV left. The size correction (after Kumagai and Oba) uses a static permittivity of 7 to 56 by axis.", "A shallow level's depth isn't the hybrid's own, since the model takes its mass and permittivity from the study in r²SCAN.", "The remaining notes are on the crystal's structure and ground state.", "r²SCAN puts Cu's and Ag's filled d levels too high, so such a compound's gap is typically 0.6 to 1.1 eV too narrow, and can close."], "caution": "Some of these results are doubtful; see the notes after them.", "values": {"host_band_gap_eV": 1.49, "stable_charges": [0, -1], "transition_levels": [{"charges": "0/-1", "above_valence_band_eV": 0.01, "below_conduction_band_eV": 1.48, "kind": "shallow acceptor"}]}, "structure": {"cell": {"a": 3.753, "b": 14.108, "c": 9.807}, "sites": [["K", "4c", 0, 0.2557, 0.25], ["Cu", "4c", 0, 0.5342, 0.25], ["Zr", "4a", 0, 0, 0], ["S", "4c", 0, 0.9368, 0.25], ["S", "8f", 0, 0.379, 0.5544]], "relaxed_in": "r²SCAN", "starting_structure": "a calculated one from the Materials Project"}, "ground_state": {"method": "r²SCAN", "program": "our DFT code", "energy_above_hull_meV_per_atom": 0, "magnetic_order": "none"}, "notes_on_the_results": {"notes": ["VASP then ran HSE06 on three of the defect's structures and on the perfect cell, with the atoms held. Those are the states that were stable in r²SCAN or might become so, and the hybrid hasn't tested any other charge. The valence-band top is the perfect cell's highest level, moved by r²SCAN's step from its k-point to the true top, and the gap of 1.5 eV is HSE06's by our DFT code.", "As the Fermi level rises through the gap, the defect's charge goes from 0 to −1. (0/−1) is shallow: no deeper state of its hole was found, and a hydrogen-like model with a calculated band mass of 0.61 free-electron masses binds it by roughly 0.012 eV. No positive state was found to be stable in the gap (though +1 misses by only 0.02 eV).", "Counting from the valence-band top, the study from r²SCAN's energies, in the same gap, has (0/−1) shallow, about 0.012 eV from the valence-band top by a hydrogen-like model.", "At a charge of −1, its 4 nearest S (at first 2.28 to 2.33 Å away) move by under 0.05 Å on average.", "In HSE06 some of the charge is in a band at a charge of 0, so that state is left out.", "These further numbers aren't settled. A state at a charge of 0 isn't counted, since some of the charge is in a band. If it is counted, then by HSE06's own states, at +1, 0 and −1, (0/−1) lies 0.04 eV above the valence-band top. The energy of so spread a hole depends on the cell. At its one k-point, the perfect crystal's highest filled level lies 0.12 eV below the valence-band top, and the hole gains up to 0.10 eV by exchange with itself."], "on_the_method": {"known_error": "This sort of defect wasn't checked systematically, but donors' levels deeper than 0.1 eV were 0.3 eV from measured ones on average, and anion vacancies' 0.5 eV."}}, "run_times": {"this_property": ["Our DFT code, r²SCAN single point (12 atoms, 48 k-points): 14 s on 4 vCPUs (Intel Xeon Platinum 8375C).", "Our DFT code, HSE06 single point with band energies (12 atoms, 81 k-points, bands at 2 k-points): 2.0 min on 16 vCPUs (Intel Xeon).", "Our DFT code, r²SCAN single point with band energies (12 atoms, 80 k-points, bands at 4 k-points): 18 s on 4 vCPUs (Intel Xeon).", "Our DFT code, r²SCAN DFPT Γ-point phonons, permittivity and Born charges with their ground state (12 atoms, 120 k-points, 675-point k-mesh for the density and further k-points of its own for the field's response): 2.8 min on 16 vCPUs (AMD EPYC).", "pydefect, finite-size charge corrections, 10 runs: 2 to 3 s each on 4 vCPUs, summing to 26 s.", "Its runs, timed or not, include those on the perfect crystal, and the semilocal search for the defect's structures."]}}